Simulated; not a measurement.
{"formula": "Mg3WN4", "space_group": "Pmn2_1", "property": "point defect", "of": {"defect": "Li on Mg's site", "site": ["Mg", "2a", 0, 0.1622, 0]}, "method": {"name": "HSE06 supercell at one k-point, with the atoms held where r²SCAN left them after a search in PBEsol, and corrected for its size", "program": "VASP 6.6.1, with our DFT code for the band gap and the permittivities, and pydefect 0.10.1 for the correction", "known_error": "Only two deep acceptors' levels were checked, which were 0.06 and 0.13 eV deeper than measured; it binds localised holes less deeply than our study in r²SCAN, by up to 2 eV in the widest gaps."}, "notes": ["Charges from +1 to −1 were calculated, in a supercell of 64 atoms whose images lie 10.3 Å apart. There, at one mean-value k-point, away from Γ, VASP relaxed nine defect structures with PBEsol, and then, with r²SCAN, the best at each charge that the defect held. A relaxation stops, often at its first step in the second functional, once it is predicted to gain under 4 meV more in the first or 8 meV in the second, and that gain is counted. One that runs out of steps may have up to 50 meV left. The size correction (after Kumagai and Oba) uses a static permittivity of 8.0 to 9.9 by axis. Of two sites it is on the one that is lowest at a charge of −1, by 0.05 eV in PBEsol. Its other charges were started only there, and on another site its levels may differ.", "Only the nearest neighbours are listed, so longer bonds may be left out.", "The remaining notes are on the crystal's structure and ground state.", "The gap in r²SCAN is typically 20 to 30% too narrow, by our tests."], "caution": "Some of these results are doubtful; see the notes after them.", "values": {"host_band_gap_eV": 4.83, "stable_charges": [0, -1], "further_charges_may_be_stable": true, "transition_levels": [{"charges": "0/-1", "above_valence_band_eV": 0.68, "below_conduction_band_eV": 4.15}]}, "structure": {"cell": {"a": 6.734, "b": 5.821, "c": 5.243}, "sites": [["Mg", "2a", 0, 0.1622, 0], ["Mg", "4b", 0.2477, 0.3312, 0.4994], ["W", "2a", 0, 0.8295, 0.4911], ["N", "2a", 0, 0.1361, 0.5978], ["N", "2a", 0, 0.8271, 0.1378], ["N", "4b", 0.2308, 0.6772, 0.5986]], "relaxed_in": "r²SCAN", "starting_structure": "a calculated one from the Open Quantum Materials Database"}, "ground_state": {"method": "r²SCAN", "program": "our DFT code", "energy_above_hull_meV_per_atom": 0, "magnetic_order": "none"}, "notes_on_the_results": {"notes": ["VASP then ran HSE06 on two of the defect's structures and on the perfect cell, with the atoms held. Those are the states that were stable in r²SCAN or might become so, and the hybrid hasn't tested any other charge. The valence-band top is the perfect cell's highest level, moved by r²SCAN's step from its k-point to the true top, and the gap of 4.8 eV is HSE06's by our DFT code. These values leave out spin–orbit coupling, which narrows the ground state's gap by 0.06 eV.", "As the Fermi level rises through the gap, the defect's charge goes from 0 to −1. (0/−1) lies 0.68 eV above the valence-band top and 4.15 eV below the conduction-band bottom. No positive state was found to be stable in the gap (but no starting structure put a second hole into the first one's distortion).", "Counting from the valence-band top, the study from r²SCAN's energies, in the same gap, has (0/−1) at 0.89 eV. That study's energy at a charge of 0 isn't plain r²SCAN's, whose self-interaction tends to spread a carrier. The trapped hole's energy is taken from its orbital, as calculated in the same structure without that carrier.", "At a charge of −1, it has 4 N at 2.11 to 2.17 Å, where Mg had 4 N at 2.08 to 2.11 Å. At a charge of 0, with one unpaired electron and 63% of the atoms' spin on two N, it has 3 N at 2.05 to 2.10 Å, where Mg had 4 N at 2.08 to 2.11 Å (of which 1 N is now 2.51 Å away).", "At a charge of 0, HSE06 leaves a force of 0.9 eV/Å, net of any in the perfect cell, on an atom, so that state might gain up to some tenths of an eV by relaxing. With self-interaction taken out, the study in r²SCAN traps a hole 0.89 eV from the valence-band top, at a charge of 0. Methods can differ by half an eV or more on such a carrier, even on one structure.", "HSE06 often makes so wide a gap too narrow, by a few tenths of an eV or, in the widest, by over 2 eV, so levels may lie further from one edge or both than is given, and one just inside the true gap may be missed."]}, "run_times": {"this_property": ["Our DFT code, r²SCAN single point (16 atoms, 48 k-points): 9 s on 4 vCPUs (Intel Xeon 6975P-C).", "Our DFT code, HSE06 single point with band energies (16 atoms, 36 k-points, bands at 8 k-points): 68 s on 16 vCPUs (AMD EPYC).", "Our DFT code, r²SCAN single point with band energies (16 atoms, 108 k-points, bands at 4 k-points): 16 s on 4 vCPUs (Intel Xeon 6975P-C).", "Our DFT code, r²SCAN DFPT Γ-point phonons, permittivity and Born charges with their ground state (16 atoms, 48 k-points, further k-points of its own for the field's response): 95 s on 4 vCPUs (Intel Xeon Platinum 8488C).", "pydefect, finite-size charge corrections, 17 runs: 2 to 4 s each on 4 vCPUs, summing to 47 s.", "Its runs, timed or not, include those on the perfect crystal, and the semilocal search for the defect's structures."]}}